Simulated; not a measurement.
{"film": "amorphous In–Ga–Zn oxide (In:Ga:Zn = 1:4:1)", "defect": "one added H", "method": "Plane-wave PAW DFT in VASP 6.6.1, with the potentials In_d, Ga_d_GW, Zn, O and H, at 450 eV, in a periodic amorphous cell of about 72 metal atoms, made self-consistent at the one k-point (¼, ¼, ¼). Each run begins with a rough one in PBEsol, which in a charged cell gives a BRMIX warning, as it starts from neutral atoms. Every run is a single point at a structure that r²SCAN relaxed in our DFT code, in a cell that a learned potential had quenched. A defect's structure is a minimum from a search about one site. It needn't be the lowest there, nor its charge the stable one. The cell has one defect for about 100 O, and a uniform background cancels any charge. Its O are matched to the perfect film's by the least movement, which also names any vacant site, and a distance from the defect is from the nearest of that site and its H. r²SCAN and LAK are meta-GGAs, and HSE06 is a screened hybrid. A shift is a core electron's binding energy, as XPS sees it, less its element's mean in the perfect cell. An initial-state shift has no hole, and is that of the depth of r²SCAN's 1s level, for the metals too. A shift with the hole comes from the cost in total energy of taking an electron from one atom's O 1s, In 3d, Ga 2p or Zn 2p shell and out of the cell, while the valence electrons relax, without spin, and the atoms and the other core electrons are held. That cost less the 1s level's depth is set against its mean over eight O, or two atoms of that metal, drawn at random from the perfect cell, and the difference is added to the initial-state shift. A defect's cell is aligned with the perfect one on the levels of the half of the atoms that lie furthest from the defect. The atoms described are any hydroxyl's O, the nearest metal to any H on metal and, where electrons are trapped, the nearby metal or pair of metals whose spheres gain most s electrons in r²SCAN. Beside an H, those must also match the metals that hold the electrons in our DFT code. If that leaves no O or no metal, the most changed one is added, which is that within 4 Å whose 1s level the defect moves most, up or down. In, Ga and Zn count as bonded to O within 2.65, 2.35 and 2.5 Å, and to H within 2.45, 2.2 and 2.25, and H to O within 1.3.", "film's_making": "The film is modelled by 8 cubic, periodic and stoichiometric cells of 174 atoms, with no surface and no hydrogen of their own. A learned potential cooled each from a melt, at 10 K/ps from 1,900 to 700 K, at no pressure. r²SCAN relaxed the cells to zero pressure, though a cube keeps a shear stress of about 1 GPa, and aged them: it put a vacancy (neutral, and +2) or a proton at each O, or a hydride beside each metal atom, relaxed, undid that and relaxed again, and kept any form that was over 0.04 eV lower with no O–O or metal–metal bond. A wider search can still find lower ones. A sputtered or ALD film isn't made so, and its structure may differ.", "known_errors": "An initial-state shift can have the wrong sign beside a defect: in our first 450 or so defects, r²SCAN's hole added 0.4 to 1.0 eV at a hydroxyl, and took 0.3 to 1.0 eV from a metal with trapped electrons, 0.2 ± 0.1 from a hydride's metal and 0.1 ± 0.2 from an O beside a vacancy. Beside a charged defect that was alone, with no free carriers, the shifts would be roughly 0.2 eV higher for each positive charge and lower for each negative one, which can be 100% of them, and that isn't added. The few drawn atoms leave the zero of the shifts with a hole unsure by about 0.04 eV, or 8% of a shift of 0.5 eV. In five defects' cells, a cutoff of 600 eV or four k-points moved r²SCAN's shifts by at most 0.01 eV, or 2% of their mean size. Between gases, such shifts were within about 5% of those of PySCF with all electrons, though each metal had only two or three gases. No larger cell was tried, and no second code has repeated a film.", "lab_check": "Against hydroxyls' measured O 1s shifts in eight crystalline hydroxides and oxyhydroxides, r²SCAN's were 14% (0.16 eV) off on average, mostly too small, which passes our bar of 25%. LAK's and HSE06's were 12% off. In amorphous InGaZnO₄, ZnGa₂O₄ and ZnAl₂O₄, seven separations of O 1s from a metal's line, less the same in that metal's own oxide, were 92% (0.23 eV) off in r²SCAN, which misses that bar, though the sources themselves scatter by 0.1 to 0.3 eV. The shifts of metal–metal bonds in GaSe and InSe had the right sign and were 33% too small, but are too few for a test. No shift at a vacancy or a hydride was checked.", "series": "XPS shifts: added H atoms in amorphous In–Ga–Zn oxide (In:Ga:Zn = 1:4:1)", "cell": {"name": "cell 5, site 144", "atoms_with_no_defect": "In12 Ga48 Zn12 O102", "side_Å": 12.86, "film's_density_g/cm³": 5.53}, "charge": "+1", "hydrogen_is": "a hydroxyl", "atoms_within_4_Å_of_the_defect_or_described_below,_by_their_numbers_in_this_cell,_xyz_in_Å": "H 174: 0.00 0.00 0.00; O 156: 0.21 -0.93 0.24; O 167: -0.57 1.58 -0.37; Ga 21: 0.50 1.24 -1.88; Zn 62: 0.34 -0.15 2.28; Ga 17: -1.39 -1.97 0.23; O 143: 2.10 0.68 -1.16; Ga 20: -2.31 1.07 0.05; O 107: -2.42 -0.62 0.94; O 89: 0.99 1.61 2.03; In 7: 2.31 -1.38 -0.76; O 144: -0.25 -0.03 -2.90; In 2: 0.08 3.23 1.02; O 170: -1.94 2.09 1.92; O 109: -3.09 0.22 -1.51; O 138: 1.66 -1.44 2.72; Zn 68: -2.09 -0.78 -2.76; O 108: -2.01 -2.59 -1.37; O 154: -0.68 -3.16 1.50; O 117: 1.34 -2.50 -2.25; O 161: -1.15 -0.21 3.49; O 141: 3.58 -0.55 0.78; Ga 56: 3.48 1.37 -0.13; O 142: 2.04 -3.23 0.37; Ga 33: 1.16 -3.06 2.03; O 169: 0.80 2.94 -2.52", "atoms": [{"line": "O 1s of atom 156", "is": "a hydroxyl's O", "neighbours_(and_how_many_O_each_metal_has)": "Ga at 1.91 Å (4 O), Zn at 2.19 Å (4 O), In at 2.37 Å (6 O); H at 0.989 Å", "from_the_defect_Å": 0.99, "in_the_perfect_film": "Ga at 1.82 Å (4 O), Zn at 2.00 Å (4 O), In at 2.18 Å (6 O)", "moved_from_there_Å": 0.12, "initial-state_shift_in_r²SCAN_eV": 0.91, "of_which_the_change_from_the_perfect_film_eV": 1.61, "shift_with_the_hole_eV": {"r²SCAN": 1.44, "LAK": 1.57, "HSE06": 1.45}}, {"line": "Ga 2p of atom 17", "is": "the most changed metal within 4 Å", "neighbours": "O at 1.83, 1.85, 1.87 and 1.91 Å; nearest metal Ga at 3.19 Å", "from_the_defect_Å": 2.42, "in_the_perfect_film": "O at 1.82, 1.85, 1.87 and 1.90 Å; nearest metal Zn at 2.98 Å", "moved_from_there_Å": 0.13, "initial-state_shift_in_r²SCAN_eV": 0.48, "of_which_the_change_from_the_perfect_film_eV": 0.52, "shift_with_the_hole_eV": {"r²SCAN": 0.53, "LAK": 0.53, "HSE06": 0.55}}], "other_atoms_within_4_Å": {"columns": "the atom (and its neighbours), its distance from the defect in Å, its initial-state shift in r²SCAN, and the change in that from the perfect film, in eV", "rows": ["O 167 (InGa2) 1.72 0.23 0.43", "Ga 21 (4 O) 2.31 -0.15 0.31", "Zn 62 (4 O) 2.31 -0.03 0.48", "O 143 (InGa2) 2.49 -0.07 0.24", "Ga 20 (5 O) 2.55 0.21 0.19", "O 107 (Ga2Zn) 2.67 0.15 0.21", "O 89 (InGaZn) 2.77 -0.41 0.21", "In 7 (6 O) 2.80 -0.23 0.32", "O 144 (GaZn2) 2.91 -0.25 0.19", "In 2 (6 O) 3.39 0.18 0.22", "O 170 (InGa3) 3.44 0.08 0.19", "O 109 (Ga2Zn) 3.44 -0.08 0.13", "O 138 (Ga2Zn) 3.50 -0.39 0.26", "Zn 68 (5 O) 3.54 0.14 0.12", "O 108 (Ga2Zn) 3.55 0.38 0.12", "O 154 (Ga3) 3.56 0.77 0.23", "O 117 (In2Zn) 3.62 -0.25 0.11", "O 161 (Ga2Zn) 3.68 -0.16 0.23", "O 141 (InGa3) 3.71 -0.10 0.13", "Ga 56 (5 O) 3.75 -0.34 0.11", "O 142 (In2Ga2) 3.84 0.23 0.08", "Ga 33 (4 O) 3.85 -0.10 0.11", "O 169 (InGa2) 3.95 0.42 0.32"]}, "initial-state_shifts_in_r²SCAN_of_the_cell's_101_O_other_than_a_hydroxyl's": {"mean_change_from_the_perfect_film_of_the_15_within_4_Å_eV": 0.21, "greatest_eV": {"here": 1.3, "at_the_same_sites_in_the_perfect_film": 1.21}, "number_over_+0.8_eV": {"here": 3, "at_the_same_sites_in_the_perfect_film": 3}}, "rough_addition_to_the_shifts_beside_the_defect_if_it_were_alone,_with_no_background_or_free_carriers,_as_a_point_charge_in_the_film's_calculated_static_permittivity_eV": 0.22, "mean_seconds_for_one_hole_on_16_vCPUs,_with_the_last_two_starting_from_r²SCAN's_orbitals": {"the start in PBEsol": 284, "r²SCAN": 450, "LAK": 497, "HSE06": 3477}, "run_times": ["r²SCAN ground state, with core levels and field gradients, in VASP, 2 runs (174 to 175 atoms): 490 to 673 s each on 16 vCPUs (Intel Xeon).", "single points with a core hole in r²SCAN, then LAK, then HSE06, in VASP, 2 runs (175 atoms): 4,123 to 5,297 s each on 16 vCPUs (Intel Xeon).", "LAK ground state, with core levels and field gradients, in VASP (175 atoms): 779 s on 16 vCPUs (AMD EPYC).", "HSE06 ground state, with core levels and field gradients, in VASP (175 atoms): 5,146 s on 16 vCPUs (AMD EPYC)."]}